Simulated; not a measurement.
{"formula": "Hf2TiPd4As4", "space_group": "Pm", "property": "electric field gradients and quadrupole couplings", "method": {"name": "r²SCAN", "program": "dft", "known_error": "In our tests on 74 crystals, 83 quadrupole couplings of various elements lay typically 10% from the measured ones, and within 25% four times in five, though small ones can be far off."}, "notes": ["The gradients are for atoms at rest. Vzz is the tensor's principal value of largest size. A coupling is the size of eQVzz/h, for the isotope's tabulated quadrupole moment Q (Stone, IAEA, INDC(NDS)-0833, 2021). A site's number counts its element's sites in the structure's order.", "Spin–orbit coupling is left out, which can move the gradients at and beside Hf. In our tests it moved some heavy elements' by next to nothing, and Bi's in Bi₂Se₃ by over half."], "caution": "Some of these results are doubtful; see the notes after them.", "values": {"sites": {"Hf1": {"Vzz_1e21_V_per_m2": -8.48, "asymmetry": 0.05, "isotope": "177Hf", "quadrupole_coupling_size_MHz": 691, "highest_NQR_line_MHz": 148}, "Hf2": {"Vzz_1e21_V_per_m2": 9.92, "asymmetry": 0.74, "isotope": "177Hf", "quadrupole_coupling_size_MHz": 808, "highest_NQR_line_MHz": 163}, "Ti": {"Vzz_1e21_V_per_m2": -1.29, "asymmetry": 0.48, "isotope": "49Ti", "quadrupole_coupling_size_MHz": 7.71, "highest_NQR_line_MHz": 1.61}, "Pd1": {"Vzz_1e21_V_per_m2": null}, "Pd2": {"Vzz_1e21_V_per_m2": null}, "Pd3": {"Vzz_1e21_V_per_m2": null}, "Pd4": {"Vzz_1e21_V_per_m2": null}, "As1": {"Vzz_1e21_V_per_m2": -14.9, "asymmetry": 0.68, "Vzz_axis": "towards a neighbouring Hf", "isotope": "75As", "quadrupole_coupling_size_MHz": 112, "highest_NQR_line_MHz": 60.4}, "As2": {"Vzz_1e21_V_per_m2": -4.09, "asymmetry": 0.37, "Vzz_axis": "along b", "isotope": "75As", "quadrupole_coupling_size_MHz": 30.8, "highest_NQR_line_MHz": 15.7}, "As3": {"Vzz_1e21_V_per_m2": 5.43, "asymmetry": 0.78, "Vzz_axis": "at 27° to its shortest bond (to Pd)", "isotope": "75As", "quadrupole_coupling_size_MHz": 40.8, "highest_NQR_line_MHz": 22.4}, "As4": {"Vzz_1e21_V_per_m2": 10.9, "asymmetry": 0.16, "Vzz_axis": "towards a neighbouring Pd", "isotope": "75As", "quadrupole_coupling_size_MHz": 81.8, "highest_NQR_line_MHz": 41.1}}}, "structure": {"cell": {"a": 6.509, "b": 3.878, "c": 7.65, "beta": 90.38}, "sites": [["Hf", "1a", 0, 0, 0], ["Hf", "1b", 0.4255, 0.5, 0.4941], ["Ti", "1a", 0.5084, 0, 0.8703], ["Pd", "1a", 0.1109, 0, 0.6231], ["Pd", "1a", 0.5959, 0, 0.246], ["Pd", "1b", 0.3237, 0.5, 0.1246], ["Pd", "1b", 0.8164, 0.5, 0.743], ["As", "1a", 0.182, 0, 0.3075], ["As", "1a", 0.7047, 0, 0.5629], ["As", "1b", 0.2293, 0.5, 0.811], ["As", "1b", 0.7224, 0.5, 0.0603]], "relaxed_in": "r²SCAN", "starting_structure": "a calculated one from the Open Quantum Materials Database"}, "ground_state": {"method": "r²SCAN", "program": "dft", "energy_above_hull_meV_per_atom": 14, "magnetic_order": "none"}, "notes_on_the_results": {"notes": ["In 10²¹ V/m², Vzz comes out as −3.54 (asymmetry 0.19) at Pd1, −3.25 (asymmetry 0.01) at Pd2, +3.02 (asymmetry 0.24) at Pd3 and +1.78 (asymmetry 0.60) at Pd4. That isn't given as a value, since it's what is left of large parts that cancel, on which our codes have disagreed.", "By Löwdin's projections, As1's p orbital along the axis of Vzz holds 1.35 electrons, and the two across it 1.19 each on average; As3's p orbital along the axis of Vzz holds 1.27 electrons, and the two across it 1.31 each on average; As4's p orbital along the axis of Vzz holds 1.21 electrons, and the two across it 1.31 each on average. These counts move charge from anions to cations, so they compare only between sites with like neighbours, and to about 0.03 electron. In our tests an imbalance of under 0.2 electron followed the gradient poorly.", "At Hf1, Hf2 and Ti, a coarser mesh of k-points may change the gradient by up to a quarter, or by 0.04 × 10²¹ V/m² where it is small."]}, "run_times": {"this_property": ["r²SCAN single point with electric field gradients, 2 runs (11 atoms): 29 s (448 k-points) and 61 s (924 k-points) on 16 vCPUs (AMD EPYC).", "r²SCAN single point (11 atoms, 448 k-points): 52 s on 16 vCPUs (AMD EPYC).", "Together these used 38 vCPU-minutes."]}}